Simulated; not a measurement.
{"formula": "Na2ZrGeS5", "space_group": "Cmc2_1", "property": "electric field gradients and quadrupole couplings", "method": {"name": "r²SCAN", "program": "dft", "known_error": "In our tests on 74 crystals, 83 quadrupole couplings of various elements lay typically 10% from the measured ones, and within 25% four times in five, though small ones can be far off."}, "notes": ["The gradients are for atoms at rest. Vzz is the tensor's principal value of largest size. A coupling is the size of eQVzz/h, for the isotope's tabulated quadrupole moment Q (Stone, IAEA, INDC(NDS)-0833, 2021). A site's number counts its element's sites in the structure's order.", "The remaining notes are on the crystal's structure and ground state.", "The gap in r²SCAN is typically 20 to 30% too narrow, by our tests."], "caution": "Some of these results are doubtful; see the notes after them.", "values": {"sites": {"Na1": {"Vzz_1e21_V_per_m2": 1.13, "asymmetry": 0.56, "Vzz_axis": "towards a neighbouring S", "isotope": "23Na", "quadrupole_coupling_size_MHz": 2.85, "highest_NQR_line_MHz": 1.5}, "Na2": {"Vzz_1e21_V_per_m2": 0.4, "asymmetry": 0.33, "Vzz_axis": "at 76° to its shortest bond (to S)", "isotope": "23Na", "quadrupole_coupling_size_MHz": 1.0, "highest_NQR_line_MHz": 0.511}, "Zr": {"Vzz_1e21_V_per_m2": 5.25, "asymmetry": 0.39, "isotope": "91Zr", "quadrupole_coupling_size_MHz": 22.3, "highest_NQR_line_MHz": 6.51}, "Ge": {"Vzz_1e21_V_per_m2": -10.5, "asymmetry": 0.24, "isotope": "73Ge", "quadrupole_coupling_size_MHz": 49.9, "highest_NQR_line_MHz": 8.27}, "S1": {"Vzz_1e21_V_per_m2": -13.8, "asymmetry": 0.89, "isotope": "33S", "quadrupole_coupling_size_MHz": 23.2, "highest_NQR_line_MHz": 13.1}, "S2": {"Vzz_1e21_V_per_m2": 0.84, "asymmetry": 0.77, "isotope": "33S", "quadrupole_coupling_size_MHz": 1.42, "highest_NQR_line_MHz": 0.775}, "S3": {"Vzz_1e21_V_per_m2": 11.5, "asymmetry": 0.08, "isotope": "33S", "quadrupole_coupling_size_MHz": 19.4, "highest_NQR_line_MHz": 9.7}, "S4": {"Vzz_1e21_V_per_m2": 2.65, "asymmetry": 0.83, "isotope": "33S", "quadrupole_coupling_size_MHz": 4.45, "highest_NQR_line_MHz": 2.47}, "S5": {"Vzz_1e21_V_per_m2": 18.3, "asymmetry": 0.13, "isotope": "33S", "quadrupole_coupling_size_MHz": 30.7, "highest_NQR_line_MHz": 15.4}}}, "structure": {"cell": {"a": 3.689, "b": 17.5, "c": 12.657}, "sites": [["Na", "4a", 0, 0.1002, 0], ["Na", "4a", 0, 0.1224, 0.3294], ["Zr", "4a", 0, 0.2221, 0.6125], ["Ge", "4a", 0, 0.4333, 0.2386], ["S", "4a", 0, 0.0523, 0.6278], ["S", "4a", 0, 0.2926, 0.981], ["S", "4a", 0, 0.3075, 0.2613], ["S", "4a", 0, 0.3526, 0.6546], ["S", "4a", 0, 0.4963, 0.3818]], "relaxed_in": "r²SCAN", "starting_structure": "a calculated one from the Alexandria database"}, "ground_state": {"method": "r²SCAN", "program": "dft", "energy_above_hull_meV_per_atom": 48, "magnetic_order": "none"}, "notes_on_the_results": {"notes": ["Where the asymmetry is near 1, Vzz's sign and axis say little."]}, "run_times": {"this_property": ["r²SCAN single point with electric field gradients (18 atoms, 120 k-points): 60 s on 4 vCPUs (Intel Xeon)."]}}